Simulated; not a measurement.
{"formula": "V3Ga2Al", "space_group": "Cmmm", "property": "altermagnetism and spin splitting", "method": {"name": "r²SCAN", "program": "dft", "known_error": "Its classing of a given order agreed with a second analysis for all 137 antiferromagnets in our tests, so it is as sure as the calculated order and structure."}, "notes": ["In the calculated order, spins are opposed in all of the V2–V2 pairs at 2.71 Å and in all of the V1–V2 pairs at 2.74 Å. An element's sites are numbered as they come in the structure. The real crystal's pattern can be another.", "The remaining notes are on the crystal's structure and ground state.", "r²SCAN can give a metal moments that are too large, or that the real one lacks, and can choose the wrong order.", "r²SCAN's large moments on V made several metals' volumes over 5% too large in our tests."], "structure": {"cell": {"a": 3.843, "b": 11.618, "c": 3.885}, "sites": [["V", "2a", 0, 0, 0], ["V", "4i", 0, 0.3324, 0], ["Ga", "4j", 0, 0.1656, 0.5], ["Al", "2c", 0.5, 0, 0.5]], "relaxed_in": "r²SCAN", "starting_structure": "a calculated one from the Alexandria database"}, "values": {"is_altermagnet": false, "largest_spin_moment_within_a_sphere_μB": 1.74}, "ground_state": {"method": "r²SCAN", "program": "dft", "energy_above_hull_meV_per_atom": 9, "magnetic_order": "antiferromagnetic"}, "notes_on_the_results": {"notes": ["It isn't an altermagnet, since a translation takes one spin's atoms to the other's, which makes the two spins' bands the same at every k-point. None of the orders that were searched is one."]}}